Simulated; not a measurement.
{"material": "amorphous Si₆₀B₂₂Al₁₃Zr₅ oxide", "family": "silicate glasses and oxynitrides", "design": {"base": "Si", "second": "Al", "second_percent": 13, "third": "B", "third_percent": 22, "fourth": "Zr", "fourth_percent": 5, "nitrogen": 0}, "nominal_atomic_percent": {"Al": 4.6, "B": 7.79, "O": 64.6, "Si": 21.24, "Zr": 1.77}, "method": "One cell of this glass, which learned potentials quenched from the melt and DFT then relaxed. One cell's values scatter about the glass's. Springs kept the hot anions from pairing. So fast a quench leaves more disorder than a real glass has, and the composition may really crystallise or unmix. VASP then calculated the cells in r²SCAN+rVV10 at one k-point, without spin. A cell counts as relaxed if no force is over 0.15 eV/Å. A learned potential proposes how the ions follow a strain or a field, and directions in which it slides are pinned. That can leave one cell's modulus a fifth too high. The moduli are Voigt's averages, an upper bound. Neighbours are counted within 1.32 times the cation's usual distance to its three nearest anions, and their means are over the cations. The mean bond length averages each kind of bond's median. The formation energy is from the elements' crystals and molecules, whose runs had their own cutoff and k-meshes, with no correction. The electrons' responses are plain r²SCAN's. The spectrum is of independent electrons on a finer mesh, with the empty bands raised by HSE06's shift. Tauc's line is fitted where α is 30,000 to 100,000 per cm, and no gap is given where it ends well below the cells' lowest transitions. The index is at 633 nm, from ε∞ in a finite field, with that spectrum's dispersion.", "check_against_measurements": {"summary": "Against measurements on dense films and bulk glasses of oxides and oxynitrides, this method's mean error, and its root-mean-square error in a change, were: density 1% low and 5% (45 cases); Young's modulus 18% low and 21% (29 cases); index 1% high and 3% (34 cases); dielectric constant κ 3% low and 37% (76 cases); Tauc gap 13% low and 23% (31 cases, and 1 with no value). Over amorphous materials of all sorts, they were 1% high and 2% for 50 bond lengths, and 1% high and 13% for 53 coordination numbers. No formation energy or thermal conductivity was compared.", "properties": {"density": {"bar": "met", "least_change_taken_as_resolved": "12%"}, "Young's modulus": {"bar": "missed, with an error in a change of 21% (23% among films), against a bar of 11% and 64% for predicting no change", "least_change_taken_as_resolved": "26%"}, "refractive index": {"bar": "missed, with an error in a change of 4.1% among films, against a bar of 3.5% and 19% for predicting no change", "least_change_taken_as_resolved": "7%"}, "dielectric constant κ": {"bar": "missed, with an error in a change of 37% (45% among films), against a bar of 15% and 90% for predicting no change", "least_change_taken_as_resolved": "57%"}, "Tauc gap": {"bar": "missed, with an error in a change of 23%, against a bar of 9% and 39% for predicting no change", "least_change_taken_as_resolved": "26%"}, "mean bond length": {"bar": "missed, with an error in a change of 2.7% among films, against a bar of 2% and 22% for predicting no change", "least_change_taken_as_resolved": "4%"}, "mean coordination number": {"bar": "missed, with an error in a change of 13% (15% among films), against a bar of 10% and 69% for predicting no change", "least_change_taken_as_resolved": "17%"}}}, "atoms_in_the_cell": {"Al": 5, "B": 7, "O": 64, "Si": 21, "Zr": 2}, "density_g_per_cm3": 2.366, "youngs_modulus_gpa": 57.697, "mean_coordination": 3.886, "mean_bond_length_angstrom": 1.629, "formation_energy_ev_per_atom": -2.943, "static_dielectric_constant": 4.423, "refractive_index": 1.515, "tauc_gap_ev": 5.593, "bulk_modulus_gpa": 31.361, "shear_modulus_gpa": 24.174, "electronic_dielectric_constant": 2.266, "hse06_gap_between_levels_at_gamma_ev": 5.815, "failures": [], "structure_from_the_learned_potential": {"cubic_cell_side_angstrom": 11.218, "positions_angstrom": {"Al": [[6.202, 10.468, 5.117], [0.883, 6.461, 1.642], [3.513, 11.12, 3.717], [0.275, 5.56, 7.657], [5.554, 10.825, 9.96]], "B": [[0.222, 11.138, 9.382], [4.794, 6.438, 9.894], [6.648, 4.661, 1.716], [9.778, 10.677, 2.166], [0.091, 0.949, 0.521], [1.841, 10.231, 7.87], [7.626, 9.317, 7.285]], "O": [[8.622, 1.718, 8.667], [9.741, 7.856, 5.496], [4.15, 10.622, 10.989], [3.546, 1.881, 0.402], [0.744, 8.12, 2.28], [5.899, 5.625, 2.304], [1.035, 8.536, 4.731], [11.088, 4.141, 6.758], [1.13, 5.194, 9.075], [5.685, 0.506, 8.536], [2.259, 4.095, 11.181], [8.102, 8.02, 7.689], [8.797, 1.594, 3.604], [8.448, 3.31, 5.569], [1.604, 5.537, 2.873], [8.306, 4.398, 8.825], [4.575, 9.805, 4.579], [6.443, 8.866, 1.34], [3.932, 4.882, 3.921], [10.338, 6.215, 2.049], [11.017, 0.165, 10.699], [6.04, 0.781, 5.882], [8.954, 5.301, 3.941], [3.097, 1.041, 4.897], [6.091, 3.455, 1.365], [10.411, 0.785, 1.716], [5.827, 6.157, 9.006], [1.792, 3.863, 4.896], [2.505, 3.133, 2.451], [9.173, 0.859, 6.196], [1.091, 6.595, 6.525], [1.476, 6.544, 0.071], [10.359, 9.996, 3.135], [6.813, 2.899, 10.162], [5.346, 7.119, 4.427], [3.194, 8.011, 3.303], [6.437, 4.717, 4.66], [10.867, 2.376, 4.869], [6.511, 2.808, 7.556], [5.986, 0.915, 0.3], [10.595, 0.107, 8.337], [10.056, 3.521, 2.223], [9.958, 6.472, 7.943], [7.994, 4.882, 1.492], [3.301, 7.959, 5.937], [6.471, 9.379, 9.98], [0.957, 1.936, 0.645], [3.592, 5.848, 9.743], [7.024, 10.273, 3.616], [1.364, 9.045, 7.401], [4.473, 0.388, 2.389], [2.707, 10.966, 7.144], [1.464, 2.034, 6.755], [8.388, 8.12, 2.888], [5.046, 7.315, 10.925], [8.079, 5.894, 6.311], [2.091, 10.373, 3.043], [1.447, 10.648, 9.139], [7.691, 7.199, 10.749], [6.757, 9.325, 6.297], [8.613, 10.399, 1.564], [4.06, 2.025, 7.14], [8.234, 10.369, 7.893], [8.268, 2.016, 1.002]], "Si": [[7.532, 9.414, 2.393], [4.394, 0.578, 0.829], [2.104, 5.457, 10.29], [4.162, 8.2, 4.596], [9.13, 0.479, 7.774], [9.349, 2.066, 2.171], [6.419, 8.198, 11.074], [6.8, 2.334, 0.416], [2.446, 4.36, 3.525], [1.69, 8.003, 6.195], [1.805, 8.844, 3.278], [9.334, 4.991, 2.388], [5.35, 5.596, 3.836], [9.112, 7.102, 6.724], [7.584, 2.967, 8.744], [9.322, 2.032, 5.106], [0.71, 3.15, 5.848], [2.835, 1.231, 6.455], [2.335, 2.81, 0.883], [5.581, 1.489, 7.258], [7.964, 4.775, 5.146]], "Zr": [[10.183, 8.0, 3.561], [7.767, 6.278, 9.023]]}}, "structure_relaxed_by_dft": {"cubic_cell_side_angstrom": 11.209, "positions_angstrom": {"Al": [[6.193, 10.479, 5.132], [0.869, 6.465, 1.621], [3.509, 11.131, 3.713], [0.275, 5.542, 7.63], [5.582, 10.82, 9.951]], "B": [[0.25, 11.127, 9.39], [4.791, 6.43, 9.887], [6.632, 4.646, 1.72], [9.763, 10.653, 2.171], [0.11, 0.946, 0.552], [1.832, 10.208, 7.835], [7.623, 9.319, 7.306]], "O": [[8.606, 1.728, 8.658], [9.725, 7.872, 5.497], [4.157, 10.601, 10.945], [3.536, 1.86, 0.398], [0.741, 8.12, 2.26], [5.881, 5.617, 2.296], [1.027, 8.512, 4.711], [11.05, 4.135, 6.729], [1.138, 5.166, 9.042], [5.713, 0.514, 8.53], [2.265, 4.083, 11.162], [8.089, 8.006, 7.691], [8.774, 1.573, 3.601], [8.426, 3.29, 5.56], [1.583, 5.544, 2.859], [8.321, 4.408, 8.818], [4.564, 9.827, 4.587], [6.414, 8.865, 1.354], [3.913, 4.938, 3.939], [10.322, 6.204, 2.023], [11.07, 0.158, 10.717], [6.035, 0.809, 5.878], [8.953, 5.285, 3.934], [3.111, 1.086, 4.878], [6.088, 3.426, 1.387], [10.4, 0.767, 1.726], [5.838, 6.147, 9.009], [1.777, 3.863, 4.883], [2.552, 3.159, 2.446], [9.171, 0.842, 6.201], [1.096, 6.563, 6.493], [1.461, 6.529, 0.046], [10.351, 9.97, 3.137], [6.816, 2.922, 10.168], [5.361, 7.154, 4.401], [3.197, 8.034, 3.282], [6.431, 4.736, 4.656], [10.847, 2.361, 4.846], [6.49, 2.836, 7.563], [5.984, 0.902, 0.28], [10.601, 0.139, 8.363], [10.047, 3.505, 2.218], [9.977, 6.482, 7.935], [7.98, 4.869, 1.491], [3.294, 7.954, 5.914], [6.481, 9.36, 9.973], [0.953, 1.95, 0.706], [3.591, 5.835, 9.727], [7.016, 10.264, 3.634], [1.341, 9.018, 7.377], [4.47, 0.35, 2.368], [2.678, 10.939, 7.076], [1.449, 2.031, 6.734], [8.369, 8.102, 2.89], [5.033, 7.307, 10.923], [8.098, 5.878, 6.307], [2.072, 10.387, 3.065], [1.468, 10.626, 9.112], [7.678, 7.176, 10.789], [6.74, 9.35, 6.329], [8.594, 10.379, 1.57], [4.039, 2.008, 7.165], [8.26, 10.348, 7.924], [8.268, 1.993, 0.995]], "Si": [[7.51, 9.402, 2.406], [4.39, 0.556, 0.809], [2.106, 5.438, 10.263], [4.164, 8.219, 4.579], [9.136, 0.481, 7.787], [9.339, 2.049, 2.174], [6.405, 8.19, 11.081], [6.796, 2.321, 0.417], [2.444, 4.38, 3.524], [1.682, 7.981, 6.171], [1.793, 8.849, 3.263], [9.326, 4.978, 2.377], [5.347, 5.62, 3.834], [9.111, 7.098, 6.724], [7.578, 2.985, 8.742], [9.303, 2.01, 5.103], [0.693, 3.143, 5.827], [2.824, 1.234, 6.439], [2.345, 2.809, 0.888], [5.576, 1.506, 7.261], [7.96, 4.764, 5.143]], "Zr": [[10.166, 7.971, 3.556], [7.774, 6.289, 9.041]]}}, "run_times": ["melt and quench on the learned potential PET-MAD-S 1.6 (with VASP's single points, to correct its pressure), 6 runs (96 to 101 atoms): 5,942 to 6,387 s each on 4 vCPUs (AMD EPYC).", "r²SCAN+rVV10 relaxation in VASP, 6 runs (96 to 101 atoms): 366 to 1,446 s each on 16 vCPUs (AMD EPYC).", "r²SCAN response to a field in VASP, 4 runs (96 to 99 atoms): 1,230 to 1,952 s each on 16 vCPUs (AMD EPYC).", "r²SCAN+rVV10 force constants in VASP, 4 runs (96 to 99 atoms): 457 to 1,535 s each on 16 vCPUs (AMD EPYC).", "r²SCAN+rVV10 elastic constants in VASP, 6 runs (96 to 101 atoms): 816 to 1,838 s each on 16 vCPUs (AMD EPYC).", "HSE06 levels in VASP, 4 runs (96 to 99 atoms): 156 to 207 s each on 16 vCPUs (AMD EPYC, Intel Xeon).", "r²SCAN optical spectrum in VASP, 4 runs (96 to 99 atoms): 546 to 682 s each on 16 vCPUs (AMD EPYC).", "r²SCAN response to a field in VASP (again, by damped steps, as the Born charges had missed their sum rule) (96 atoms): 2,025 s on 16 vCPUs (AMD EPYC)."]}